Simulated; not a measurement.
{"material": "amorphous Ge₃₂Se₆₃S₅", "nominal_atomic_percent": {"Ge": 32.0, "S": 5.0, "Se": 63.0}, "how_its_cells_were_made": "A learned potential (a NEP) cooled 6 melts of about 100 atoms (starting temperature 1200 K) at 0.7 K/ps, under 0.3 GPa, and another, PET-MAD, annealed them. VASP, in r²SCAN+rVV10 without spin, then relaxed each glass's atoms and volume at 0 K. The melts were cooled under a load, which was chosen to bring six trial glasses near their measured densities. So fast a quench leaves more disorder than a real glass has, and the composition may really crystallise or unmix.", "cell": "Number 5 of 6. One cell's values scatter about the glass's.", "atoms_in_the_cell": {"Ge": 32, "S": 5, "Se": 63}, "structure": {"method": "A learned potential's quench, last relaxed in r²SCAN+rVV10 by our DFT code.", "cubic_cell_side_angstrom": 14.627, "positions_angstrom": {"Ge": [[13.71, 1.67, 9.53], [9.24, 13.37, 5.38], [9.67, 10.93, 7.88], [1.01, 14.3, 5.29], [6.72, 5.47, 12.37], [11.14, 4.58, 9.86], [14.38, 5.36, 13.29], [11.65, 12.88, 1.96], [11.03, 10.72, 14.16], [11.73, 10.77, 5.14], [4.19, 5.99, 4.61], [1.68, 11.97, 8.06], [9.73, 11.72, 10.8], [1.07, 13.18, 10.91], [2.72, 8.52, 6.93], [12.61, 9.45, 2.48], [3.54, 11.72, 13.36], [4.13, 0.06, 3.76], [9.69, 6.11, 7.78], [7.45, 1.48, 4.09], [7.41, 14.54, 10.69], [5.09, 11.56, 2.1], [7.86, 4.96, 5.31], [14.06, 2.53, 6.63], [8.91, 2.91, 12.09], [4.8, 13.22, 10.43], [11.54, 6.92, 0.14], [4.78, 4.38, 1.09], [2.81, 5.08, 12.7], [11.4, 3.21, 0.3], [1.29, 5.57, 6.48], [4.52, 8.26, 1.78]], "S": [[9.61, 4.94, 11.44], [6.94, 3.15, 13.01], [9.89, 12.37, 0.36], [10.5, 12.72, 8.95], [1.1, 7.64, 5.64]], "Se": [[5.33, 0.46, 11.77], [8.75, 1.7, 10.01], [8.46, 13.07, 12.25], [1.58, 6.59, 14.15], [11.44, 6.88, 9.19], [8.22, 11.31, 6.01], [14.52, 13.11, 7.04], [13.76, 14.53, 11.11], [11.5, 9.59, 7.17], [4.79, 7.74, 6.09], [6.71, 1.05, 6.28], [7.45, 6.39, 8.58], [2.52, 5.68, 8.52], [13.15, 10.99, 0.67], [11.67, 1.82, 2.23], [2.84, 4.16, 5.3], [14.43, 1.57, 4.53], [8.87, 0.46, 6.98], [1.07, 2.25, 8.35], [12.31, 1.3, 7.67], [1.93, 13.48, 13.05], [1.17, 12.95, 3.35], [9.92, 8.66, 0.1], [8.55, 9.93, 9.7], [3.41, 3.26, 14.06], [7.1, 10.41, 1.61], [6.27, 5.41, 3.65], [11.58, 13.12, 5.51], [5.31, 12.72, 4.16], [3.12, 10.86, 6.59], [4.4, 8.28, 14.04], [10.44, 9.87, 3.35], [4.5, 5.82, 11.3], [13.9, 10.28, 4.3], [9.05, 3.23, 4.14], [12.9, 0.2, 1.01], [10.31, 3.82, 7.79], [8.59, 14.16, 3.25], [10.04, 5.14, 0.67], [6.7, 8.41, 2.8], [13.71, 3.82, 0.32], [4.65, 11.09, 11.34], [6.5, 13.35, 8.81], [11.68, 10.89, 11.9], [13.15, 7.24, 1.92], [2.32, 0.04, 2.23], [10.44, 1.65, 13.4], [5.42, 1.9, 2.92], [3.19, 0.4, 5.95], [6.81, 4.45, 7.41], [4.98, 12.96, 0.19], [3.35, 10.1, 2.7], [12.68, 3.22, 10.99], [2.2, 7.91, 9.15], [0.89, 4.44, 11.43], [6.17, 6.15, 0.05], [3.13, 6.43, 2.49], [0.73, 10.99, 10.0], [2.72, 13.91, 9.23], [2.42, 9.77, 13.86], [9.46, 6.71, 5.49], [12.63, 6.85, 12.67], [13.65, 4.85, 6.36]]}}, "density": {"method": "The volume that VASP's r²SCAN+rVV10 gave after the learned potential's quench.", "known_error": "It was about 4% under the measured density in 32 chalcogenide glasses and films.", "g_per_cm3": 3.96}, "thermal_conductivity": {"method": "Calculated by the harmonic theory of Allen and Feldman, in r²SCAN+rVV10 without spin, by our plane-wave PAW DFT code. That relaxed the cell's atoms again at its volume, to 0.003 eV/Å, and found its force constants by perturbation theory, at 300 eV and Γ. They were interpolated to 4×4×4 wavevectors, with the long-ranged forces of the Born charges. A mode's diffusivity sums its couplings to the others by the heat flux, and we gave that sum's delta function a Gaussian's standard deviation of 0.43 meV, which is four spacings of the lower half of the modes. The modes have Bose–Einstein statistics, and the structure is frozen at every temperature. Anharmonicity, the long free paths of sound waves, any electrons' heat and a film's interfaces are left out.", "known_error": "It usually reads low, and it failed its check on changes. For about 35 chalcogenide glasses and films at room temperature, it gave a median of about 0.75 of the measured value, and 0.6 to 1.15 for eight in ten. Most bulk selenides read about 0.7, as did Ge₂Sb₂Te₅, the best-measured film, while one laboratory's films and two Te-rich glasses mostly read high. It followed the changes among bulk Ge–Ga–Se glasses, but among like tellurides it did worse than assuming none. Other temperatures are unchecked, and many such glasses soften or crystallise below 600 K.", "at_300_k_w_per_m_k": 0.141, "along_x_y_and_z_at_300_k_w_per_m_k": [0.124, 0.156, 0.142], "by_temperature_w_per_m_k": {"100 K": 0.121, "150 K": 0.132, "200 K": 0.137, "250 K": 0.139, "300 K": 0.141, "400 K": 0.142, "500 K": 0.143, "600 K": 0.143}}, "dielectric_response": {"method": "Perturbation theory in r²SCAN+rVV10 by our DFT code, on one shifted k-point, with the ions' part from the harmonic modes at Γ. One soft mode can dominate that part in a cell.", "known_error": "These weren't checked against measurements, and defect levels in a quenched cell's gap can inflate them. In 99 chalcogenide cells the electronic constant was a median 6% above that of a method in VASP, and the static one 9%.", "electronic_dielectric_constant": 6.11, "static_dielectric_constant": 8.91, "mean_born_charges_e": {"Ge": 2.37, "S": -1.37, "Se": -1.1}}, "run_times": ["r²SCAN+rVV10 relaxation, perturbation theory with a field and Allen–Feldman sums in our DFT code (100 atoms): 1,071 s on 16 vCPUs (AMD EPYC)."]}